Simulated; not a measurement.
{"formula": "Ca2CuGa3Ge4", "space_group": "P-4m2", "property": "relaxed structure and formation energy", "method": {"name": "r²SCAN", "program": "dft", "known_error": "On alloys and other crystals with few anions or none in our tests, it missed measured formation enthalpies by 0.05 eV per atom and volumes by 1.5% on average. Its competing phases and elements may have used any of our builds. Put on one zero, their energies agreed within 0.13 meV per atom in nine of ten, but about one magnetic run in fifty ended in another state."}, "notes": ["A learned potential took the relaxation's first steps, and DFT finished it. No distortion of lower symmetry was looked for, except any that an order of spins or orbitals brings, so the crystal may be unstable against one.", "The hull is built from a list of measured and predicted phases of these elements, in the same method. Most of those were relaxed by a learned potential and then loosely by DFT, which in a few left the potential's cell as it was.", "In our tests the cohesive energies of 22 transition metals missed by 0.4 eV per atom on average, and a compound carries its elements' errors in proportion.", "The states at the Fermi level are averaged over about 0.1 eV.", "A label such as Ga1 counts that element's sites, in the structure's order.", "The formation energy is relative to fcc Ca, fcc Cu, α-Ga and diamond Ge.", "Our list of phases has no other structure of this formula, so none was compared."], "values": {"formation_energy_eV_per_atom": -0.28, "energy_above_hull_meV_per_atom": 132, "cohesive_energy_eV_per_atom": 3.49, "band_gap_eV": 0.0, "states_at_fermi_level_per_eV_per_atom": 0.22, "unenhanced_sommerfeld_coefficient_mJ_per_K2_per_mol_of_atoms": 0.52, "density_g_per_cm3": 5.37, "volume_Å3_per_atom": 19.9, "magnetic_order": "none", "dimensions_of_bonding": 3, "is_polar": false, "nearest_neighbours_Å": {"Ga–Ge": 2.45, "Cu–Ge": 2.56, "Ca–Cu": 3.26}, "neighbours": {"Ca": "2 Cu at 3.26 Å, 6 Ga (2 at 3.26 and 4 at 3.42 Å) and 8 Ge (4 at 3.36 and 4 at 3.43 Å) [1 more Ge at 3.63 Å]", "Cu": "4 Ge at 2.56 Å, 4 Ga at 3.16 Å and 4 Ca at 3.26 Å", "Ga1": "4 Ge at 2.56 Å, 4 Cu at 3.16 Å and 4 Ca at 3.26 Å", "Ga2": "5 Ge (1 at 2.45 and 4 at 2.58 Å) and 4 Ca at 3.42 Å", "Ge1 and Ge2": "4 Ga at 2.58 Å, 4 Ge at 3.16 Å and 4 Ca at 3.43 Å", "Ge3": "3 Ga (1 at 2.45 and 2 at 2.56 Å), 2 Cu at 2.56 Å and 4 Ca at 3.36 Å [1 more Ca at 3.63 Å]"}, "lowest_mixture_of_other_formulas": [{"formula": "CaGa2Ge3", "space_group": "Cmc2_1", "share_of_atoms": 0.533, "formation_energy_eV_per_atom": -0.354, "structure_is_by_analogy": true}, {"formula": "CaCu2Ge2", "space_group": "I4/mmm", "share_of_atoms": 0.222, "formation_energy_eV_per_atom": -0.414, "structure_is_from": "the Materials Project"}, {"formula": "CaGaGe", "space_group": "P6_3/mmc", "share_of_atoms": 0.133, "formation_energy_eV_per_atom": -0.619, "structure_is_from": "the Materials Project"}, {"formula": "Ca2CuGa7", "space_group": "P4mm", "share_of_atoms": 0.111, "formation_energy_eV_per_atom": -0.433, "structure_is_by_analogy": true}], "energy_above_that_mixture_meV_per_atom": 132}, "structure": {"cell": {"a": 4.47, "c": 9.959}, "sites": [["Ca", "2g", 0, 0.5, 0.2389], ["Cu", "1a", 0, 0, 0], ["Ga", "1b", 0.5, 0.5, 0], ["Ga", "2g", 0, 0.5, 0.6287], ["Ge", "1c", 0.5, 0.5, 0.5], ["Ge", "1d", 0, 0, 0.5], ["Ge", "2g", 0, 0.5, 0.8742]], "relaxed_in": "r²SCAN", "before_relaxation": {"source": "a calculated one from the Alexandria database", "space_group": "P-4m2", "cell": {"a": 4.494, "c": 10.221}, "sites": [["Ca", "2g", 0, 0.5, 0.2358], ["Cu", "1a", 0, 0, 0], ["Ga", "1b", 0.5, 0.5, 0], ["Ga", "2g", 0, 0.5, 0.6324], ["Ge", "1c", 0.5, 0.5, 0.5], ["Ge", "1d", 0, 0, 0.5], ["Ge", "2g", 0, 0.5, 0.8751]]}}, "notes_on_the_results": {"notes": ["No moments survive from a start with parallel spins.", "Its electrons could fill whole bands, but these overlap the next by at least 1.83 eV."]}, "run_times": {"relaxation_and_ground_state": ["The learned potential PET-MAD, first guess at the structure, which DFT may not use (10 atoms): 10 s on 4 vCPUs (Intel Xeon).", "r²SCAN single point, 4 runs (10 atoms): from 9 s (192 k-points, light settings) to 21 s (432 k-points) on 4 vCPUs (AMD EPYC), summing to 62 s.", "r²SCAN relaxation (10 atoms, 196 k-points, 5 steps): 8 s on 16 vCPUs (AMD EPYC).", "r²SCAN single point with band energies (10 atoms, 256 k-points, bands at 115 k-points): 14 s on 16 vCPUs (AMD EPYC).", "Together these used 11 vCPU-minutes."]}}